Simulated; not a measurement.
{"material": "amorphous Hf₀.₉P₀.₁O₂.₀₅ on monolayer MoS₂", "family": "amorphous insulators on monolayer channels", "design": {"channel": "MoS2", "host": "Hf", "guest": "P", "share": 0.1, "nitrogen": 0}, "what": "one periodic stack of amorphous Hf₀.₉P₀.₁O₂.₀₅ and monolayer MoS₂, with two interfaces", "formula": "Hf33Mo12H8O80P4S24", "method": "A stack is periodic, with one perfect trigonal prismatic sheet of 12 formula units between the two faces of a film of the insulator. The film was melted and quenched alone by the learned potential PET-MAD, with every mass set to 25 u, and four hydrogens on each face, which extra anions balance (two H₂O in an oxide). Restraints kept it within 21 Å, the anions apart, and each hydrogen on an anion near its face. That potential, with D3's dispersion, laid the sheet on the film and set the stack's height. Then r²SCAN+rVV10 relaxed its atoms for up to about eight steps at Γ, and r²SCAN at one other k-point lined up the sheet and the film's middle by the potentials at their atoms. The insulator's edges are medians over 6 cells of the glass alone, which PET-MAD quenched and r²SCAN relaxed. They are from PBE0 with 1/ε∞ of exact exchange, in one snapshot of PET-MAD's zero-point and 300 K vibrations. The sheet is cut from the 2H crystal, as r²SCAN+rVV10 relaxes that. Its edges are the free sheet's in HSE06, each moved as spin–orbit coupling moves r²SCAN's. The code is our DFT code, but for the crystal, the spin–orbit shifts and the glass's ε∞, which are VASP's.", "check_against_measurements": {"summary": "This method failed its check, against 20 barriers for holes by photoemission on MoS₂ and WS₂ of one or more layers. A change of insulator was 1.31 eV off (root mean square), where 0.5 was allowed and predicting no change gives 1.28. The values were 1.0 eV off, and the worst, one each of TiO₂ and ZnO, 2.5 eV. Three changes of channel on silica were 0.95 eV off, against 0.57. Six conduction edges by internal photoemission were from 0.4 eV too low to 1.4 eV too high. These figures are from before hydrogen was tethered to the anions in the melt. The channel's gap, which the barrier for electrons subtracts, is unchecked, as are the density, the permittivity and the bonds.", "properties": {}}, "caveats": ["The barriers rest on the dipoles of the film's faces, which the potential and the assumed amount of hydrogen set, and the standard errors leave that out. The potential feels no long-range field, and nothing keeps a film unpolarised. So a stack's barriers are for the film's middle, between faces whose own can differ by 2 eV. An insulator that is grown on a sheet may meet it quite differently, and its screening of the sheet's gap isn't included.", "A stack has a gap if r²SCAN gives it over 0.3 eV at its one k-point. The others are averaged in, and the mean is unsound if they are the majority.", "By our own rule, a cell is partly crystallised if its cations' strongest Bragg peak is over half a perfect crystal's. Glassy ones have 0.15 to 0.4 of it, and some lie between.", "The hybrid's gaps of these glasses can miss those of real films by about 2 eV either way. Silica's is 9.9 eV against a measured 8.9 (Afanas'ev and Stesmans, 2000).", "The quick quench leaves defects in some films, such as molecules of water, or silicon with under four anions."], "against_photoemission": "This very pair wasn't compared. In the check's HfO₂ on multilayer MoS₂, the barrier for holes is 0.19 eV above the median of 2 series of measurements (whose values span 0.2 eV). This design may miss by another amount.", "this_stack": {"electron_barrier_ev": 2.526, "hole_barrier_ev": 1.785, "r2scan_gap_at_one_k_point_ev": 2.115}, "mean_of_all_stacks": {"electron_barrier_ev": 2.424, "hole_barrier_ev": 1.885, "percent_with_a_gap": 100.0}, "partly_crystallised": false, "strongest_bragg_peak_of_the_cations": 0.211, "closest_pair_across_without_hydrogen": {"atoms": "S–O", "angstrom": 3.09}, "hydrogens_on_no_anion": 0, "oxygens_with_two_or_more_hydrogens": 1, "quench_ps": 14.7, "structure_from_learned_potential": {"lattice_angstrom": [[11.0, 0.0, 0.0], [-5.5, 9.526, 0.0], [0.0, 0.0, 24.139]], "sites_fractional": [["Mo", 0.1624, 0.6576, 0.0601], ["S", 0.8309, 0.3253, 0.9955], ["S", 0.8309, 0.3255, 0.1242], ["Mo", 0.3302, 0.9921, 0.0604], ["S", 0.9965, 0.6582, 0.9952], ["S", 0.9965, 0.6585, 0.1241], ["Mo", 0.1626, 0.1586, 0.0599], ["S", 0.8295, 0.8256, 0.9955], ["S", 0.83, 0.826, 0.1245], ["Mo", 0.3301, 0.493, 0.0601], ["S", 0.9965, 0.1588, 0.9955], ["S", 0.9966, 0.159, 0.1244], ["Mo", 0.4976, 0.8259, 0.0603], ["S", 0.1632, 0.4917, 0.9956], ["S", 0.1633, 0.4919, 0.1246], ["Mo", 0.4963, 0.3256, 0.0603], ["S", 0.1635, 0.9918, 0.9957], ["S", 0.1629, 0.9917, 0.1242], ["Mo", 0.6628, 0.6605, 0.0602], ["S", 0.3298, 0.3264, 0.996], ["S", 0.3295, 0.3259, 0.1243], ["Mo", 0.8302, 0.9923, 0.06], ["S", 0.4964, 0.6594, 0.9956], ["S", 0.4964, 0.6594, 0.1247], ["Mo", 0.6645, 0.1588, 0.06], ["S", 0.3296, 0.825, 0.9969], ["S", 0.3297, 0.8254, 0.1248], ["Mo", 0.8306, 0.4919, 0.0599], ["S", 0.4972, 0.1585, 0.9962], ["S", 0.4975, 0.1595, 0.1244], ["Mo", 0.9957, 0.8244, 0.0598], ["S", 0.6632, 0.4938, 0.9964], ["S", 0.6634, 0.4937, 0.1238], ["Mo", 0.997, 0.3251, 0.0601], ["S", 0.6639, 0.9923, 0.9955], ["S", 0.6643, 0.993, 0.1245], ["O", 0.7463, 0.8569, 0.6572], ["Hf", 0.9677, 0.7535, 0.7538], ["O", 0.9065, 0.6634, 0.5651], ["O", 0.0656, 0.9527, 0.4808], ["O", 0.9596, 0.5674, 0.7813], ["Hf", 0.8234, 0.3555, 0.8204], ["O", 0.2896, 0.3431, 0.7379], ["Hf", 0.3599, 0.5713, 0.7289], ["O", 0.521, 0.0321, 0.6432], ["O", 0.8728, 0.0557, 0.429], ["Hf", 0.0144, 0.0614, 0.3232], ["O", 0.0296, 0.1554, 0.53], ["O", 0.0718, 0.9212, 0.5969], ["Hf", 0.2812, 0.6532, 0.6074], ["P", 0.5799, 0.5352, 0.3736], ["Hf", 0.2468, 0.435, 0.3651], ["O", 0.647, 0.8468, 0.4676], ["Hf", 0.1946, 0.1627, 0.6942], ["O", 0.6947, 0.1552, 0.8329], ["Hf", 0.2467, 0.1359, 0.4566], ["Hf", 0.9336, 0.2043, 0.5899], ["O", 0.1678, 0.6683, 0.6744], ["Hf", 0.6346, 0.2924, 0.4478], ["Hf", 0.9285, 0.4859, 0.5553], ["O", 0.8795, 0.8632, 0.3507], ["Hf", 0.172, 0.6613, 0.4093], ["O", 0.2358, 0.8683, 0.3953], ["O", 0.0484, 0.0081, 0.2503], ["O", 0.6003, 0.4856, 0.6179], ["O", 0.9567, 0.3368, 0.5213], ["O", 0.3034, 0.2953, 0.514], ["Hf", 0.1314, 0.8284, 0.5376], ["O", 0.1669, 0.816, 0.7662], ["O", 0.7813, 0.1188, 0.6562], ["O", 0.477, 0.0248, 0.7551], ["O", 0.3464, 0.783, 0.4655], ["O", 0.2679, 0.5002, 0.548], ["O", 0.5628, 0.6345, 0.756], ["O", 0.2844, 0.8622, 0.6039], ["Hf", 0.9027, 0.2746, 0.3557], ["O", 0.4299, 0.4324, 0.3536], ["Hf", 0.1423, 0.3555, 0.4861], ["O", 0.6151, 0.5744, 0.8519], ["O", 0.0904, 0.2769, 0.3224], ["O", 0.1842, 0.2652, 0.4229], ["O", 0.1293, 0.471, 0.7361], ["Hf", 0.5561, 0.9497, 0.8148], ["O", 0.3627, 0.7548, 0.7706], ["O", 0.4448, 0.936, 0.8809], ["O", 0.7005, 0.3832, 0.2421], ["O", 0.6198, 0.802, 0.8365], ["O", 0.5877, 0.6771, 0.3816], ["O", 0.6371, 0.3867, 0.7935], ["O", 0.0538, 0.4107, 0.4132], ["Hf", 0.7383, 0.6215, 0.5069], ["P", 0.6296, 0.4372, 0.8503], ["Hf", 0.6464, 0.1492, 0.7095], ["O", 0.1823, 0.6984, 0.8823], ["O", 0.9945, 0.6516, 0.3644], ["O", 0.8285, 0.0724, 0.327], ["O", 0.7609, 0.4441, 0.5044], ["O", 0.1289, 0.637, 0.5542], ["O", 0.7818, 0.7936, 0.557], ["O", 0.7518, 0.3107, 0.3856], ["O", 0.5566, 0.9396, 0.375], ["Hf", 0.8702, 0.0263, 0.7089], ["O", 0.5981, 0.1119, 0.4746], ["Hf", 0.4416, 0.9729, 0.4262], ["Hf", 0.8893, 0.7909, 0.6268], ["O", 0.3397, 0.5136, 0.6462], ["Hf", 0.9807, 0.4929, 0.6939], ["O", 0.0169, 0.3936, 0.8377], ["Hf", 0.1681, 0.6222, 0.8096], ["P", 0.6503, 0.6978, 0.8079], ["O", 0.7024, 0.0044, 0.7492], ["O", 0.8075, 0.7592, 0.7963], ["Hf", 0.7153, 0.9013, 0.384], ["P", 0.6263, 0.3619, 0.6252], ["O", 0.5467, 0.2572, 0.5776], ["Hf", 0.0154, 0.8311, 0.405], ["O", 0.03, 0.1512, 0.65], ["Hf", 0.145, 0.3214, 0.8051], ["O", 0.2486, 0.6088, 0.3451], ["O", 0.5758, 0.2847, 0.6806], ["O", 0.8306, 0.7669, 0.4511], ["O", 0.4715, 0.7716, 0.5654], ["O", 0.9196, 0.3979, 0.2957], ["O", 0.9809, 0.9128, 0.7046], ["Hf", 0.3193, 0.8673, 0.7045], ["Hf", 0.6151, 0.9122, 0.6186], ["O", 0.035, 0.1409, 0.7588], ["O", 0.2792, 0.0325, 0.6858], ["Hf", 0.4626, 0.6898, 0.4887], ["O", 0.4389, 0.7724, 0.6717], ["Hf", 0.8662, 0.9614, 0.4997], ["O", 0.0475, 0.7035, 0.4675], ["O", 0.929, 0.678, 0.2462], ["O", 0.1377, 0.0365, 0.3789], ["O", 0.4921, 0.3278, 0.8815], ["O", 0.8261, 0.3193, 0.7364], ["O", 0.9075, 0.6483, 0.6832], ["O", 0.3044, 0.0291, 0.5233], ["O", 0.0065, 0.4095, 0.6232], ["O", 0.5364, 0.5652, 0.5233], ["Hf", 0.8605, 0.5396, 0.3045], ["O", 0.7843, 0.4076, 0.6218], ["Hf", 0.3919, 0.4216, 0.5804], ["O", 0.1845, 0.2351, 0.8667], ["O", 0.6847, 0.5406, 0.331], ["O", 0.305, 0.535, 0.4429], ["O", 0.7652, 0.0283, 0.5587], ["O", 0.6112, 0.4834, 0.4295], ["O", 0.311, 0.2355, 0.624], ["O", 0.7615, 0.4589, 0.8806], ["O", 0.427, 0.1659, 0.422], ["Hf", 0.3661, 0.0765, 0.6046], ["O", 0.2956, 0.5255, 0.8136], ["H", 0.9695, 0.7787, 0.2456], ["H", 0.7406, 0.3338, 0.2233], ["H", 0.0826, 0.061, 0.2167], ["H", 0.6671, 0.4206, 0.2132], ["H", 0.2655, 0.7871, 0.8919], ["H", 0.4913, 0.3511, 0.9204], ["H", 0.2702, 0.2456, 0.8812], ["H", 0.4656, 0.0147, 0.9045]]}, "structure_after_r2scan": {"lattice_angstrom": [[11.0, 0.0, 0.0], [-5.5, 9.526, 0.0], [0.0, 0.0, 24.139]], "sites_fractional": [["Mo", 0.157, 0.6392, 0.0618], ["S", 0.8244, 0.3064, 0.9971], ["S", 0.8248, 0.3065, 0.1266], ["Mo", 0.3241, 0.9725, 0.0622], ["S", 0.9904, 0.6388, 0.9968], ["S", 0.9912, 0.6392, 0.1264], ["Mo", 0.1569, 0.1391, 0.0617], ["S", 0.8235, 0.806, 0.9973], ["S", 0.8248, 0.8068, 0.127], ["Mo", 0.3241, 0.4735, 0.0621], ["S", 0.9906, 0.1394, 0.997], ["S", 0.991, 0.14, 0.1266], ["Mo", 0.4909, 0.8066, 0.0624], ["S", 0.1578, 0.4731, 0.9969], ["S", 0.1573, 0.473, 0.1267], ["Mo", 0.4902, 0.3059, 0.0626], ["S", 0.1574, 0.9721, 0.9971], ["S", 0.1569, 0.972, 0.1263], ["Mo", 0.657, 0.6408, 0.0625], ["S", 0.3239, 0.3065, 0.9977], ["S", 0.3231, 0.3058, 0.1269], ["Mo", 0.8245, 0.9732, 0.0621], ["S", 0.4908, 0.6404, 0.9974], ["S", 0.4901, 0.6398, 0.1272], ["Mo", 0.6579, 0.1396, 0.0621], ["S", 0.3244, 0.8059, 0.9981], ["S", 0.3234, 0.8056, 0.127], ["Mo", 0.8247, 0.4732, 0.062], ["S", 0.4909, 0.1394, 0.9977], ["S", 0.491, 0.1392, 0.127], ["Mo", 0.9902, 0.8051, 0.0618], ["S", 0.6568, 0.4742, 0.9984], ["S", 0.6575, 0.4737, 0.1267], ["Mo", 0.9914, 0.3064, 0.0618], ["S", 0.6576, 0.9728, 0.9974], ["S", 0.6581, 0.9733, 0.127], ["O", 0.752, 0.866, 0.6558], ["Hf", 0.9714, 0.7605, 0.7534], ["O", 0.9112, 0.6728, 0.565], ["O", 0.0674, 0.9565, 0.4808], ["O", 0.9618, 0.5748, 0.781], ["Hf", 0.8272, 0.3627, 0.8185], ["O", 0.2901, 0.3508, 0.7369], ["Hf", 0.3612, 0.5767, 0.7279], ["O", 0.5236, 0.0422, 0.6432], ["O", 0.8748, 0.0644, 0.4273], ["Hf", 0.0118, 0.0625, 0.3224], ["O", 0.0313, 0.1628, 0.5294], ["O", 0.081, 0.9314, 0.5971], ["Hf", 0.2857, 0.6612, 0.6065], ["P", 0.5777, 0.5413, 0.3728], ["Hf", 0.2443, 0.4407, 0.3645], ["O", 0.6494, 0.8558, 0.4671], ["Hf", 0.1957, 0.1689, 0.6931], ["O", 0.6958, 0.1619, 0.8274], ["Hf", 0.2474, 0.1414, 0.4558], ["Hf", 0.9347, 0.2121, 0.5893], ["O", 0.1735, 0.6748, 0.6737], ["Hf", 0.6384, 0.306, 0.4447], ["Hf", 0.9337, 0.4966, 0.5521], ["O", 0.8779, 0.8665, 0.3505], ["Hf", 0.1737, 0.6674, 0.4099], ["O", 0.2344, 0.8747, 0.3969], ["O", 0.0492, 0.0095, 0.2504], ["O", 0.6072, 0.4949, 0.6153], ["O", 0.9612, 0.3456, 0.5201], ["O", 0.306, 0.3017, 0.5141], ["Hf", 0.1355, 0.836, 0.5368], ["O", 0.1701, 0.8222, 0.765], ["O", 0.7838, 0.1284, 0.6561], ["O", 0.4771, 0.0297, 0.754], ["O", 0.3489, 0.7934, 0.4664], ["O", 0.2741, 0.5101, 0.5467], ["O", 0.5633, 0.6378, 0.755], ["O", 0.2887, 0.8707, 0.6039], ["Hf", 0.902, 0.2728, 0.3568], ["O", 0.4281, 0.4404, 0.3518], ["Hf", 0.1464, 0.3639, 0.486], ["O", 0.6123, 0.5755, 0.851], ["O", 0.0874, 0.2765, 0.3245], ["O", 0.1903, 0.2748, 0.4229], ["O", 0.1316, 0.4787, 0.7355], ["Hf", 0.5551, 0.9512, 0.8122], ["O", 0.3661, 0.7613, 0.77], ["O", 0.4519, 0.9438, 0.8804], ["O", 0.6877, 0.3654, 0.2496], ["O", 0.6213, 0.8056, 0.8353], ["O", 0.5853, 0.6832, 0.3817], ["O", 0.6356, 0.3903, 0.7917], ["O", 0.0538, 0.4131, 0.4132], ["Hf", 0.7415, 0.6312, 0.5074], ["P", 0.6293, 0.4397, 0.8489], ["Hf", 0.6485, 0.1581, 0.7098], ["O", 0.1863, 0.7072, 0.8814], ["O", 0.9945, 0.6549, 0.3653], ["O", 0.8246, 0.0728, 0.3256], ["O", 0.7623, 0.4524, 0.5027], ["O", 0.1348, 0.6463, 0.5536], ["O", 0.789, 0.8045, 0.5563], ["O", 0.7605, 0.3365, 0.3816], ["O", 0.5547, 0.945, 0.3752], ["Hf", 0.872, 0.0342, 0.7079], ["O", 0.6091, 0.1272, 0.4702], ["Hf", 0.4432, 0.9825, 0.4269], ["Hf", 0.8968, 0.8017, 0.6263], ["O", 0.3458, 0.5225, 0.645], ["Hf", 0.9845, 0.501, 0.6918], ["O", 0.0184, 0.3985, 0.8366], ["Hf", 0.1709, 0.6292, 0.8087], ["P", 0.6505, 0.7001, 0.8071], ["O", 0.7006, 0.0067, 0.747], ["O", 0.8073, 0.7596, 0.7955], ["Hf", 0.7141, 0.9059, 0.3832], ["P", 0.6313, 0.3701, 0.6231], ["O", 0.5481, 0.2641, 0.5763], ["Hf", 0.0139, 0.8345, 0.4046], ["O", 0.0307, 0.1561, 0.6483], ["Hf", 0.1481, 0.3282, 0.8043], ["O", 0.2439, 0.6133, 0.3445], ["O", 0.5827, 0.2961, 0.6791], ["O", 0.8303, 0.7736, 0.4506], ["O", 0.476, 0.7818, 0.5646], ["O", 0.9229, 0.393, 0.2956], ["O", 0.9851, 0.9213, 0.7047], ["Hf", 0.3223, 0.8761, 0.7029], ["Hf", 0.6169, 0.9204, 0.6189], ["O", 0.036, 0.1498, 0.7574], ["O", 0.2818, 0.0405, 0.6851], ["Hf", 0.4641, 0.6988, 0.4879], ["O", 0.4438, 0.7818, 0.6709], ["Hf", 0.8675, 0.9707, 0.4991], ["O", 0.0433, 0.7021, 0.4684], ["O", 0.915, 0.6556, 0.2484], ["O", 0.1352, 0.0419, 0.3791], ["O", 0.4934, 0.3284, 0.8805], ["O", 0.8304, 0.3289, 0.7347], ["O", 0.9148, 0.6579, 0.6823], ["O", 0.3097, 0.0354, 0.5215], ["O", 0.0122, 0.4188, 0.6218], ["O", 0.5402, 0.5764, 0.5228], ["Hf", 0.8543, 0.5255, 0.3102], ["O", 0.7888, 0.4145, 0.6186], ["Hf", 0.3966, 0.4301, 0.5792], ["O", 0.1908, 0.2403, 0.8647], ["O", 0.6841, 0.5475, 0.3312], ["O", 0.3038, 0.5454, 0.4418], ["O", 0.7669, 0.0358, 0.5583], ["O", 0.6062, 0.4886, 0.4289], ["O", 0.3138, 0.2442, 0.6239], ["O", 0.7616, 0.4634, 0.879], ["O", 0.4291, 0.1748, 0.4213], ["Hf", 0.3668, 0.0842, 0.6038], ["O", 0.2972, 0.5318, 0.8128], ["H", 0.9544, 0.7559, 0.2468], ["H", 0.7333, 0.324, 0.2288], ["H", 0.1043, 0.0543, 0.2181], ["H", 0.6547, 0.4071, 0.2224], ["H", 0.2716, 0.7941, 0.8912], ["H", 0.4942, 0.3514, 0.9194], ["H", 0.2753, 0.2463, 0.8785], ["H", 0.4697, 0.0233, 0.9029]]}, "definitions": "The barrier for holes is the channel's valence edge less the insulator's, and that for electrons is the insulator's conduction edge less the channel's. By our own rule, the glass's valence edge passes over one filled level for every 20 anions, which in oxides usually puts it 0.2 to 0.7 eV under the highest, and with nitrogen can put it further. Its conduction edge passes over up to as many empty levels that are spread over fewer than ten atoms.", "run_times": ["r²SCAN and HSE06 on the channel in our DFT code, 2 runs (3 to 12 atoms): 8 to 30 s each on 16 vCPUs (AMD EPYC, Intel Xeon).", "melt, quench and vibrations of the glass with PET-MAD, 6 runs (110 atoms): 2,249 to 2,726 s each on 4 vCPUs (AMD EPYC).", "r²SCAN relaxation of the glass in our DFT code, 6 runs (110 atoms): 255 to 842 s each on 16 vCPUs (AMD EPYC).", "levels of the glass in our DFT code, once with HSE06 and twice with dielectric-dependent PBE0, 6 runs (110 atoms): 584 to 987 s each on 16 vCPUs (AMD EPYC, Intel Xeon).", "melt and quench of the film with PET-MAD, 16 runs (125 atoms): 1,835 to 2,173 s each on 4 vCPUs (AMD EPYC).", "relaxation of the sheet on the film with PET-MAD and D3, 16 runs (161 atoms): 470 to 1,150 s each on 4 vCPUs (AMD EPYC).", "r²SCAN+rVV10 relaxation of the stack in our DFT code, 16 runs (161 atoms): 101 to 200 s each on 16 vCPUs (AMD EPYC, Intel Xeon)."]}